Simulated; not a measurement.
{"formula": "Sr3HfRuO7", "space_group": "I4mm", "property": "magnetic ordering temperature, exchange couplings and magnons", "method": {"name": "r²SCAN linear response, with a classical Monte Carlo", "program": "The DFT code and UppASD 6.0.2"}, "notes": ["These values belong to the calculated collinear order, which may well not be the real one, and another order would have others.", "The spins are turned slightly, with all the electrons free to relax, and the energy is mapped on E = −Σ J e·e over pairs of unit vectors, so a positive J favours parallel spins.", "The Curie–Weiss temperature is much rougher than an ordering temperature, and can have the wrong sign where couplings compete.", "A coupling's neighbours are the number of such pairs that an atom of its first site has, on average.", "An element's sites are numbered as they come in the structure.", "The values leave out spin–orbit coupling.", "The remaining notes are on the crystal's structure and ground state.", "Without a U, r²SCAN can turn an insulating oxide or halide with moments into a metal.", "The magnetic orders were compared without spin–orbit coupling, which is strong on Ru, and can change which is lowest.", "r²SCAN can give a metal moments that are too large, or that the real one lacks, and can choose the wrong order."], "caution": "Some of these results are doubtful; see the notes after them.", "values": {"curie_temperature_K": 153, "mean_field_temperature_K": 471, "curie_weiss_temperature_K": 471, "model_keeps_the_order": true, "magnon_bandwidth_meV": 327, "mean_spins_with_what_they_induce_μB": {"Ru": 2.08}, "chief_couplings": [{"pair": "Ru–Ru", "distance_Å": 4.02, "neighbours": 4, "J_meV": 40.0}, {"pair": "Ru–Ru", "distance_Å": 5.69, "neighbours": 4, "J_meV": -4.4}, {"pair": "Ru–Ru", "distance_Å": 8.05, "neighbours": 4, "J_meV": -7.6}, {"pair": "Ru–Ru", "distance_Å": 10.71, "neighbours": 8, "J_meV": 0.01}]}, "structure": {"cell": {"a": 4.024, "c": 20.653}, "sites": [["Sr", "2a", 0, 0, 0], ["Sr", "2a", 0, 0, 0.1782], ["Sr", "2a", 0, 0, 0.3708], ["Hf", "2a", 0, 0, 0.7814], ["Ru", "2a", 0, 0, 0.5836], ["O", "2a", 0, 0, 0.4873], ["O", "2a", 0, 0, 0.6801], ["O", "2a", 0, 0, 0.8821], ["O", "4b", 0, 0.5, 0.0855], ["O", "4b", 0, 0.5, 0.28]], "relaxed_in": "r²SCAN", "starting_structure": "a calculated one, made by putting other elements into a structure from the Materials Project or the Crystallography Open Database and relaxing it with the learned potential PET-OMat"}, "ground_state": {"method": "r²SCAN", "program": "dft", "energy_above_hull_meV_per_atom": 44, "magnetic_order": "ferromagnetic", "kind_of_order_is_decided_in_this_method": false}, "notes_on_the_results": {"notes": ["An oxide or a halide without a gap is often a false metal, whose couplings can be far from the real crystal's.", "In this calculation it is a metal. The moments on O1 (0.10 μB) and O4 (0.18 μB) count as induced, and not as spins. Induced moments are by Hirshfeld's partitioning.", "All of one atom's couplings add up to: Ru +122 meV. The model fades them out between 12 and 24 Å, and each sum is of the faded ones, though the chief couplings are given whole.", "In the model this order is stable against every small turn, so no spiral, canting or other order lies lower.", "In one direction its order has next to no stiffness, since its layers or chains are hardly coupled or since couplings cancel, and a lone layer or chain of such spins never quite orders. So the Monte Carlo's figure is only an estimate: the temperature at which the order spreads across the finite sample that was simulated, or across one of its layers. Whether and where the real crystal orders would depend on its anisotropy and on quantum fluctuations, which are left out.", "The magnons are from linear spin-wave theory without anisotropy, and the stiffness D of ħω = Dq² is 81 meV Å², the geometric mean of three principal values that run from 7.6 to 260. That is an exchange stiffness A of 0.40 pJ/m. But the long waves depend too much on distant couplings for that to be given as a value. The higher magnons would be broadened by the electrons' spin flips.", "The response is on a k-mesh of 576 points, with a smearing of 0.1 eV.", "A metal's distant couplings converge slowly. In our test on 142 metals of up to 16 atoms, by the force theorem, a k-mesh 1.5 times as fine, with the couplings faded out by 36 Å, changed the mean-field temperature by a median 1%. It changed those stiffnesses and magnon speeds that we would give as values by a median 3%, and one in ten by over 14%, and it reversed the order's stability against small turns in 9 of the metals.", "The remaining notes are on the crystal's structure and ground state.", "The magnetic order is undecided, since the lowest states are too close to rank with confidence."]}, "run_times": {"this_property": ["r²SCAN single point (12 atoms, 96 k-points, spin-polarised, light settings): 22 s on 4 vCPUs (AMD EPYC).", "r²SCAN single point with exchange couplings (12 atoms, 576 k-points, spin-polarised): 12 min on 8 vCPUs (Intel Xeon).", "UppASD, classical Heisenberg Monte Carlo temperature scan with the model's ground state and spin waves (1 spin and 171 couplings per cell, supercells of some thousands of spins): 2.6 min on 2 vCPUs (Intel Xeon).", "Together these used 1.8 vCPU-hours."]}}